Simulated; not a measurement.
{"formula": "Cu2ZnIrO6", "space_group": "P1", "property": "magnetic ordering temperature, exchange couplings and magnons", "method": {"name": "r²SCAN linear response, with a classical Monte Carlo", "program": "The DFT code and UppASD 6.0.2"}, "notes": ["These values belong to the calculated collinear order, which may well not be the real one, and another order would have others.", "The spins are turned slightly, with all the electrons free to relax, and the energy is mapped on E = −Σ J e·e over pairs of unit vectors, so a positive J favours parallel spins.", "The magnons are from linear spin-wave theory without anisotropy.", "The response leaves out the U with which the crystal was relaxed.", "The Curie–Weiss temperature is much rougher than an ordering temperature, and can have the wrong sign where couplings compete.", "A coupling's neighbours are the number of such pairs that an atom of its first site has, on average.", "An element's sites are numbered as they come in the structure.", "The values leave out spin–orbit coupling.", "The remaining notes are on the crystal's structure and ground state.", "The ground state's two gaps alone don't show whether spin–orbit coupling has inverted the bands.", "With spin–orbit coupling a gap in r²SCAN+U is usually too narrow, unless the bands are inverted, so it needn't be nearer the real one than the gap without.", "The magnetic orders were compared without spin–orbit coupling, which is strong on Ir, and can change which is lowest.", "r²SCAN+U can choose the wrong magnetic order, or give one to a crystal that really has none.", "Where Cu is beyond divalent, the gap and the moments can be false: r²SCAN with a U gave both to LaCuO₃, whose films are paramagnetic metals (Wang et al., arXiv:2504.07369, 2025).", "With a U, an order of the d orbitals can distort a crystal far more than it really does."], "caution": "The crystal's structure or ground state is in some doubt; see the notes after the results.", "values": {"neel_temperature_K": 180, "mean_field_temperature_K": 325, "curie_weiss_temperature_K": -220, "model_keeps_the_order": true, "magnon_bandwidth_meV": 190, "fastest_magnon_speed_km_per_s": 45, "slowest_magnon_speed_km_per_s": 21, "mean_spins_with_what_they_induce_μB": {"Cu1": 0.85, "Cu2": 0.64, "Ir": 2.13}, "chief_couplings": [{"pair": "Cu2–Ir", "distance_Å": 2.81, "neighbours": 1, "spins": "opposed", "J_meV": 3.5}, {"pair": "Cu2–Ir", "distance_Å": 3.47, "neighbours": 1, "spins": "opposed", "J_meV": -25.7}, {"pair": "Cu2–Ir", "distance_Å": 3.47, "neighbours": 1, "spins": "opposed", "J_meV": -8.1}, {"pair": "Cu2–Ir", "distance_Å": 3.59, "neighbours": 1, "spins": "parallel", "J_meV": 7.5}, {"pair": "Cu1–Ir", "distance_Å": 2.91, "neighbours": 1, "spins": "parallel", "J_meV": 15.2}, {"pair": "Cu1–Ir", "distance_Å": 3.05, "neighbours": 1, "spins": "opposed", "J_meV": -41.3}, {"pair": "Cu1–Ir", "distance_Å": 3.05, "neighbours": 1, "spins": "parallel", "J_meV": 2.8}, {"pair": "Cu1–Cu2", "distance_Å": 3.38, "neighbours": 1, "spins": "parallel", "J_meV": 0.19}, {"pair": "Cu1–Cu2", "distance_Å": 3.69, "neighbours": 1, "spins": "opposed", "J_meV": -6.4}, {"pair": "Ir–Ir", "distance_Å": 5.03, "neighbours": 2, "spins": "parallel", "J_meV": -9.6}, {"pair": "Ir–Ir", "distance_Å": 5.1, "neighbours": 2, "spins": "opposed", "J_meV": -5.2}]}, "structure": {"cell": {"a": 5.028, "b": 5.096, "c": 5.379, "alpha": 95.31, "beta": 114.74, "gamma": 115}, "sites": [["Cu", "1a", 0, 0, 0], ["Cu", "1a", 0.0428, 0.5257, 0.5557], ["Zn", "1a", 0.5218, 0.7884, 0.3492], ["Ir", "1a", 0.6347, 0.3267, 0.9504], ["O", "1a", 0.0906, 0.3904, 0.223], ["O", "1a", 0.2051, 0.2744, 0.7389], ["O", "1a", 0.4589, 0.0873, 0.1709], ["O", "1a", 0.5596, 0.953, 0.7272], ["O", "1a", 0.8121, 0.6926, 0.2623], ["O", "1a", 0.8251, 0.5826, 0.7634]], "relaxed_in": "r²SCAN+U (U = 3 eV on Cu)", "starting_structure": "a calculated one from the Alexandria database"}, "ground_state": {"method": "r²SCAN+U", "program": "dft", "energy_above_hull_meV_per_atom": 78, "magnetic_order": "antiferromagnetic", "kind_of_order_is_decided_in_this_method": null}, "notes_on_the_results": {"notes": ["In this calculation it is an insulator, with a gap of 0.30 eV. That is judged on a k-mesh, between whose points so narrow a gap may close. The moments on O3 (0.14 μB), O4 (0.21 μB) and O2 (0.38 μB) count as induced, and not as spins. Induced moments are by Hirshfeld's partitioning.", "All of one atom's couplings add up to: Cu1 +80.4, Cu2 +53.7, Ir +106 meV. In such a sum each counts as positive where it favours this order. The model fades them out between 7 and 14 Å, and each sum is of the faded ones, though the chief couplings are given whole. Couplings that aren't listed change these sums markedly. In the model, parallel spins lie 64 meV per spin above this order, with the structure held.", "In the model this order is stable against every small turn, so no spiral, canting or other order lies lower.", "The response is on a k-mesh of 126 points, with a smearing of 0.05 eV.", "Moments on 4d and 5d elements, here Ir, often shrink when they're turned far, which this model leaves out.", "With the same couplings, quantum spins that all had one S would have mean-field and Curie–Weiss temperatures (S + 1)/S times as large as these classical ones. But the model's moments differ in size, and if the real spins do too, no such factor holds.", "On Cu, r²SCAN's magnons are probably too high, as Sr₂CuO₂Cl₂'s are by nearly half.", "The remaining notes are on the crystal's structure and ground state.", "Whether the kind of order is decided isn't given, since it didn't pass our checks.", "The crystal's relaxation began in space group R3 with 10 atoms in the primitive cell, and didn't keep that symmetry.", "The crystal has moments on Ir, which has no U, and in our tests on such compounds the gap in r²SCAN+U was typically a third of HSE06's."]}, "run_times": {"this_property": ["r²SCAN single point (20 atoms, 80 k-points, spin-polarised, light settings): 35 s on 16 vCPUs (AMD EPYC).", "r²SCAN single point with exchange couplings (20 atoms, 126 k-points, spin-polarised): 4.3 min on 16 vCPUs (Intel Xeon).", "UppASD, classical Heisenberg Monte Carlo temperature scan with the model's ground state and spin waves (6 spins and 946 couplings per cell, supercells of some thousands of spins): 3.0 min on 2 vCPUs (AMD EPYC).", "Together these used 85 vCPU-minutes."]}}